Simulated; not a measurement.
{"material": "amorphous Lu₀.₇Hf₀.₃O₁.₂N₀.₃ on GaN", "family": "amorphous insulators on GaN and silicon carbide", "design": {"channel": "GaN", "host": "Lu", "guest": "Hf", "share": 0.3, "nitrogen": 0.2}, "what": "one periodic stack of amorphous Lu₀.₇Hf₀.₃O₁.₂N₀.₃ and GaN(0001), with two interfaces", "formula": "Ga120Hf13Lu30H18N134O59", "method": "Quenched from the melt with the learned potential PET-MAD, and partly relaxed in r²SCAN with the channel's inner planes held. The barriers use this stack's line-up, HSE06 edges for the channel, and dielectric-dependent PBE0 edges for the vibrating glass. The channel is two mirrored halves, whose backs are capped with hydrogen and face each other across a gap.", "check_against_measurements": {"summary": "Barriers for holes were compared with 18 photoemission values from three groups, mostly of simple oxides on GaN. A change of insulator within one group's values was 0.63 eV off, against 1.03 eV for predicting no change, but among the metal oxides alone it was hardly better than predicting no change. Barriers for electrons failed the same check (1.6 eV off, no better than no change), and oxynitrides, the interface's own dipole and the other properties are unchecked.", "properties": {"barrier for holes": {"bar": "missed, with an error in a change of 0.63 eV, where 0.5 was allowed and predicting no change gives 1.03", "least_change_taken_as_resolved": "0.65 eV"}}, "failed": {"barrier for electrons": "an error in a change of 1.63 eV, against a bar of 0.50 and 1.60 for predicting no change"}}, "known_limit": "Against 12 measured cases on GaN and SiC, ten of this method's conduction edges were within about 0.8 eV, as often high as low. MgO's was about 3 eV too low, and that of an oxide of Al and Ti 1.5 eV too high. So a change in the barrier for electrons between insulators was no better than predicting none.", "caveats": ["By our own rule, a cell is partly crystallised if its cations' strongest Bragg peak is over half a perfect crystal's. Glassy ones have 0.15 to 0.4 of it, and some lie between.", "The hybrid's gaps of these glasses can miss those of real films by about 2 eV either way. Silica's is 9.9 eV against a measured 8.9 (Afanas'ev and Stesmans, 2000), and MgO's barriers on GaN are 2.3 eV for holes and 0.1 for electrons, against a measured 1.2 and 2.8 (Supardan and colleagues, 2019)."], "quench_ps": 13.8, "partly_crystallised": false, "strongest_bragg_peak_of_the_cations": 0.297, "barriers_ev": {"electrons": 1.379, "holes": -0.101}, "r2scan_gap_at_one_k_point_ev": 1.943, "largest_force_left_ev_angstrom": 0.07, "structure_from_learned_potential": {"lattice_angstrom": [[9.567, 5.524, 0.0], [-9.567, 5.524, 0.0], [0.0, 0.0, 45.466]], "sites_fractional": [["Ga", 0.9965, 0.4982, 0.6158], ["Ga", 0.1657, 0.8349, 0.6082], ["Ga", 0.004, 0.0055, 0.6147], ["Ga", 0.1673, 0.3377, 0.6168], ["Ga", 0.3354, 0.6725, 0.6177], ["Ga", 0.3333, 0.1722, 0.6192], ["Ga", 0.4998, 0.5004, 0.6184], ["Ga", 0.6682, 0.8328, 0.6173], ["Ga", 0.5033, 0.0071, 0.6169], ["Ga", 0.6707, 0.3412, 0.6192], ["Ga", 0.8347, 0.672, 0.6179], ["Ga", 0.8331, 0.1646, 0.6145], ["N", 0.1668, 0.6669, 0.6028], ["N", 0.3338, 0.0041, 0.6035], ["N", 0.1727, 0.1754, 0.6022], ["N", 0.3342, 0.5055, 0.604], ["N", 0.5007, 0.8378, 0.6037], ["N", 0.5019, 0.3347, 0.604], ["N", 0.6655, 0.6658, 0.603], ["N", 0.832, 0.9973, 0.6018], ["N", 0.6681, 0.1726, 0.6032], ["N", 0.8345, 0.5052, 0.6028], ["N", 0.0001, 0.8358, 0.6012], ["N", 0.0005, 0.3343, 0.6022], ["Ga", 0.1669, 0.6647, 0.5589], ["Ga", 0.3358, 0.0033, 0.5593], ["Ga", 0.1684, 0.1684, 0.5597], ["Ga", 0.3341, 0.5005, 0.5604], ["Ga", 0.5005, 0.8339, 0.5603], ["Ga", 0.5008, 0.3339, 0.5608], ["Ga", 0.6661, 0.6661, 0.5603], ["Ga", 0.8324, 0.999, 0.5593], ["Ga", 0.6671, 0.1684, 0.5601], ["Ga", 0.8326, 0.5004, 0.5601], ["Ga", 0.9975, 0.833, 0.5584], ["Ga", 0.0005, 0.3332, 0.5594], ["N", 0.0, 0.5, 0.5459], ["N", 0.1667, 0.8333, 0.5459], ["N", 0.0, 0.0, 0.5459], ["N", 0.1667, 0.3333, 0.5459], ["N", 0.3333, 0.6667, 0.5459], ["N", 0.3333, 0.1667, 0.5459], ["N", 0.5, 0.5, 0.5459], ["N", 0.6667, 0.8333, 0.5459], ["N", 0.5, 0.0, 0.5459], ["N", 0.6667, 0.3333, 0.5459], ["N", 0.8333, 0.6667, 0.5459], ["N", 0.8333, 0.1667, 0.5459], ["Ga", 0.0, 0.5, 0.5029], ["Ga", 0.1667, 0.8333, 0.5029], ["Ga", 0.0, 0.0, 0.5029], ["Ga", 0.1667, 0.3333, 0.5029], ["Ga", 0.3333, 0.6667, 0.5029], ["Ga", 0.3333, 0.1667, 0.5029], ["Ga", 0.5, 0.5, 0.5029], ["Ga", 0.6667, 0.8333, 0.5029], ["Ga", 0.5, 0.0, 0.5029], ["Ga", 0.6667, 0.3333, 0.5029], ["Ga", 0.8333, 0.6667, 0.5029], ["Ga", 0.8333, 0.1667, 0.5029], ["N", 0.1667, 0.6667, 0.4888], ["N", 0.3333, 1.0, 0.4888], ["N", 0.1667, 0.1667, 0.4888], ["N", 0.3333, 0.5, 0.4888], ["N", 0.5, 0.8333, 0.4888], ["N", 0.5, 0.3333, 0.4888], ["N", 0.6667, 0.6667, 0.4888], ["N", 0.8333, 1.0, 0.4888], ["N", 0.6667, 0.1667, 0.4888], ["N", 0.8333, 0.5, 0.4888], ["N", 0.0, 0.8333, 0.4888], ["N", 1.0, 0.3333, 0.4888], ["Ga", 0.1667, 0.6667, 0.4457], ["Ga", 0.3333, 1.0, 0.4457], ["Ga", 0.1667, 0.1667, 0.4457], ["Ga", 0.3333, 0.5, 0.4457], ["Ga", 0.5, 0.8333, 0.4457], ["Ga", 0.5, 0.3333, 0.4457], ["Ga", 0.6667, 0.6667, 0.4457], ["Ga", 0.8333, 1.0, 0.4457], ["Ga", 0.6667, 0.1667, 0.4457], ["Ga", 0.8333, 0.5, 0.4457], ["Ga", 0.0, 0.8333, 0.4457], ["Ga", 1.0, 0.3333, 0.4457], ["N", 0.0, 0.5, 0.4317], ["N", 0.1667, 0.8333, 0.4317], ["N", 0.0, 0.0, 0.4317], ["N", 0.1667, 0.3333, 0.4317], ["N", 0.3333, 0.6667, 0.4317], ["N", 0.3333, 0.1667, 0.4317], ["N", 0.5, 0.5, 0.4317], ["N", 0.6667, 0.8333, 0.4317], ["N", 0.5, 0.0, 0.4317], ["N", 0.6667, 0.3333, 0.4317], ["N", 0.8333, 0.6667, 0.4317], ["N", 0.8333, 0.1667, 0.4317], ["Ga", 0.0, 0.5, 0.3886], ["Ga", 0.1667, 0.8333, 0.3886], ["Ga", 0.0, 0.0, 0.3886], ["Ga", 0.1667, 0.3333, 0.3886], ["Ga", 0.3333, 0.6667, 0.3886], ["Ga", 0.3333, 0.1667, 0.3886], ["Ga", 0.5, 0.5, 0.3886], ["Ga", 0.6667, 0.8333, 0.3886], ["Ga", 0.5, 0.0, 0.3886], ["Ga", 0.6667, 0.3333, 0.3886], ["Ga", 0.8333, 0.6667, 0.3886], ["Ga", 0.8333, 0.1667, 0.3886], ["N", 0.1667, 0.6667, 0.3745], ["N", 0.3333, 1.0, 0.3745], ["N", 0.1667, 0.1667, 0.3745], ["N", 0.3333, 0.5, 0.3745], ["N", 0.5, 0.8333, 0.3745], ["N", 0.5, 0.3333, 0.3745], ["N", 0.6667, 0.6667, 0.3745], ["N", 0.8333, 1.0, 0.3745], ["N", 0.6667, 0.1667, 0.3745], ["N", 0.8333, 0.5, 0.3745], ["N", 0.0, 0.8333, 0.3745], ["N", 1.0, 0.3333, 0.3745], ["H", 0.3333, 1.0, 0.3521], ["H", 0.1667, 0.1667, 0.3521], ["H", 0.3333, 0.5, 0.3521], ["H", 0.5, 0.8333, 0.3521], ["H", 0.6667, 0.6667, 0.3521], ["H", 0.6667, 0.1667, 0.3521], ["H", 0.8333, 0.5, 0.3521], ["H", 0.0, 0.8333, 0.3521], ["H", 1.0, 0.3333, 0.3521], ["Ga", 0.9933, 0.4981, 0.9998], ["Ga", 0.1661, 0.8393, 0.0004], ["Ga", 0.98, 0.983, 0.9942], ["Ga", 0.1724, 0.3312, 0.9997], ["Ga", 0.319, 0.6592, 0.0021], ["Ga", 0.3451, 0.1743, 0.0013], ["Ga", 0.5076, 0.5238, 0.0023], ["Ga", 0.6571, 0.8144, 0.0012], ["Ga", 0.5029, 0.9909, 0.9999], ["Ga", 0.6396, 0.3177, 0.0016], ["Ga", 0.8335, 0.6586, 0.0039], ["Ga", 0.8328, 0.168, 0.9987], ["N", 0.1566, 0.6673, 0.0147], ["N", 0.3407, 0.0039, 0.0135], ["N", 0.1616, 0.1546, 0.0102], ["N", 0.33, 0.5, 0.0155], ["N", 0.4939, 0.8235, 0.0147], ["N", 0.4923, 0.3457, 0.017], ["N", 0.6763, 0.6689, 0.0187], ["N", 0.8229, 0.9945, 0.0122], ["N", 0.6633, 0.1616, 0.0136], ["N", 0.8211, 0.4829, 0.0145], ["N", 0.9976, 0.833, 0.0141], ["N", 0.0031, 0.3328, 0.0129], ["Ga", 0.165, 0.6667, 0.0574], ["Ga", 0.3345, 0.0003, 0.0572], ["Ga", 0.1651, 0.1641, 0.0557], ["Ga", 0.3329, 0.4996, 0.0579], ["Ga", 0.4997, 0.8323, 0.0576], ["Ga", 0.4995, 0.3354, 0.0588], ["Ga", 0.6677, 0.6669, 0.0598], ["Ga", 0.8327, 0.9993, 0.0561], ["Ga", 0.667, 0.1659, 0.057], ["Ga", 0.832, 0.4974, 0.0575], ["Ga", 1.0, 0.8345, 0.0569], ["Ga", 0.0006, 0.3335, 0.0565], ["N", 0.0, 0.5, 0.0712], ["N", 0.1667, 0.8333, 0.0712], ["N", 0.0, 0.0, 0.0712], ["N", 0.1667, 0.3333, 0.0712], ["N", 0.3333, 0.6667, 0.0712], ["N", 0.3333, 0.1667, 0.0712], ["N", 0.5, 0.5, 0.0712], ["N", 0.6667, 0.8333, 0.0712], ["N", 0.5, 0.0, 0.0712], ["N", 0.6667, 0.3333, 0.0712], ["N", 0.8333, 0.6667, 0.0712], ["N", 0.8333, 0.1667, 0.0712], ["Ga", 0.0, 0.5, 0.1142], ["Ga", 0.1667, 0.8333, 0.1142], ["Ga", 0.0, 0.0, 0.1142], ["Ga", 0.1667, 0.3333, 0.1142], ["Ga", 0.3333, 0.6667, 0.1142], ["Ga", 0.3333, 0.1667, 0.1142], ["Ga", 0.5, 0.5, 0.1142], ["Ga", 0.6667, 0.8333, 0.1142], ["Ga", 0.5, 0.0, 0.1142], ["Ga", 0.6667, 0.3333, 0.1142], ["Ga", 0.8333, 0.6667, 0.1142], ["Ga", 0.8333, 0.1667, 0.1142], ["N", 0.1667, 0.6667, 0.1283], ["N", 0.3333, 1.0, 0.1283], ["N", 0.1667, 0.1667, 0.1283], ["N", 0.3333, 0.5, 0.1283], ["N", 0.5, 0.8333, 0.1283], ["N", 0.5, 0.3333, 0.1283], ["N", 0.6667, 0.6667, 0.1283], ["N", 0.8333, 1.0, 0.1283], ["N", 0.6667, 0.1667, 0.1283], ["N", 0.8333, 0.5, 0.1283], ["N", 0.0, 0.8333, 0.1283], ["N", 1.0, 0.3333, 0.1283], ["Ga", 0.1667, 0.6667, 0.1714], ["Ga", 0.3333, 1.0, 0.1714], ["Ga", 0.1667, 0.1667, 0.1714], ["Ga", 0.3333, 0.5, 0.1714], ["Ga", 0.5, 0.8333, 0.1714], ["Ga", 0.5, 0.3333, 0.1714], ["Ga", 0.6667, 0.6667, 0.1714], ["Ga", 0.8333, 1.0, 0.1714], ["Ga", 0.6667, 0.1667, 0.1714], ["Ga", 0.8333, 0.5, 0.1714], ["Ga", 0.0, 0.8333, 0.1714], ["Ga", 1.0, 0.3333, 0.1714], ["N", 0.0, 0.5, 0.1854], ["N", 0.1667, 0.8333, 0.1854], ["N", 0.0, 0.0, 0.1854], ["N", 0.1667, 0.3333, 0.1854], ["N", 0.3333, 0.6667, 0.1854], ["N", 0.3333, 0.1667, 0.1854], ["N", 0.5, 0.5, 0.1854], ["N", 0.6667, 0.8333, 0.1854], ["N", 0.5, 0.0, 0.1854], ["N", 0.6667, 0.3333, 0.1854], ["N", 0.8333, 0.6667, 0.1854], ["N", 0.8333, 0.1667, 0.1854], ["Ga", 0.0, 0.5, 0.2285], ["Ga", 0.1667, 0.8333, 0.2285], ["Ga", 0.0, 0.0, 0.2285], ["Ga", 0.1667, 0.3333, 0.2285], ["Ga", 0.3333, 0.6667, 0.2285], ["Ga", 0.3333, 0.1667, 0.2285], ["Ga", 0.5, 0.5, 0.2285], ["Ga", 0.6667, 0.8333, 0.2285], ["Ga", 0.5, 0.0, 0.2285], ["Ga", 0.6667, 0.3333, 0.2285], ["Ga", 0.8333, 0.6667, 0.2285], ["Ga", 0.8333, 0.1667, 0.2285], ["N", 0.1667, 0.6667, 0.2426], ["N", 0.3333, 1.0, 0.2426], ["N", 0.1667, 0.1667, 0.2426], ["N", 0.3333, 0.5, 0.2426], ["N", 0.5, 0.8333, 0.2426], ["N", 0.5, 0.3333, 0.2426], ["N", 0.6667, 0.6667, 0.2426], ["N", 0.8333, 1.0, 0.2426], ["N", 0.6667, 0.1667, 0.2426], ["N", 0.8333, 0.5, 0.2426], ["N", 0.0, 0.8333, 0.2426], ["N", 1.0, 0.3333, 0.2426], ["H", 0.3333, 1.0, 0.265], ["H", 0.1667, 0.1667, 0.265], ["H", 0.3333, 0.5, 0.265], ["H", 0.5, 0.8333, 0.265], ["H", 0.6667, 0.6667, 0.265], ["H", 0.6667, 0.1667, 0.265], ["H", 0.8333, 0.5, 0.265], ["H", 0.0, 0.8333, 0.265], ["H", 1.0, 0.3333, 0.265], ["Lu", 0.6309, 0.2501, 0.8718], ["O", 0.4843, 0.4788, 0.8284], ["O", 0.2132, 0.3569, 0.9597], ["O", 0.6458, 0.8101, 0.6577], ["Hf", 0.9405, 0.8218, 0.8618], ["Lu", 0.7945, 0.2614, 0.8032], ["N", 0.5304, 0.2671, 0.9633], ["O", 0.2847, 0.1651, 0.9267], ["Lu", 0.7171, 0.5509, 0.8105], ["N", 0.028, 0.024, 0.6547], ["O", 0.6224, 0.512, 0.9195], ["N", 0.663, 0.7048, 0.7862], ["O", 0.4444, 0.8142, 0.781], ["Lu", 0.5099, 0.8505, 0.6824], ["Hf", 0.933, 0.2234, 0.8645], ["O", 0.2227, 0.2122, 0.7986], ["O", 0.1534, 0.8958, 0.6978], ["O", 0.3423, 0.1757, 0.6595], ["O", 0.4135, 0.197, 0.719], ["Lu", 0.8197, 0.043, 0.9257], ["O", 0.3751, 0.8633, 0.8458], ["O", 0.338, 0.5272, 0.7848], ["N", 0.0307, 0.7157, 0.8485], ["N", 0.0937, 0.0032, 0.8791], ["Lu", 0.802, 0.9309, 0.8076], ["N", 0.3289, 0.0468, 0.8132], ["N", 0.5882, 0.7782, 0.722], ["Hf", 0.171, 0.5262, 0.6826], ["O", 0.5094, 0.0199, 0.6578], ["Hf", 0.4079, 0.2614, 0.8171], ["Lu", 0.1663, 0.692, 0.9309], ["O", 0.9823, 0.504, 0.9587], ["O", 0.2953, 0.496, 0.7095], ["O", 0.9988, 0.9726, 0.7629], ["O", 0.7012, 0.4666, 0.8563], ["O", 0.0011, 0.3064, 0.7737], ["Lu", 0.5735, 0.5558, 0.8727], ["O", 0.6134, 0.1526, 0.8315], ["O", 0.1533, 0.3318, 0.8556], ["O", 0.814, 0.6262, 0.9643], ["O", 0.489, 0.4905, 0.659], ["O", 0.1917, 0.5567, 0.8313], ["Lu", 0.7412, 0.427, 0.944], ["Hf", 0.5746, 0.9402, 0.7467], ["Hf", 0.4827, 0.7659, 0.9413], ["O", 0.8534, 0.1944, 0.9581], ["O", 0.5667, 0.3535, 0.7892], ["Hf", 0.1352, 0.9856, 0.7933], ["O", 0.7533, 0.0795, 0.8821], ["O", 0.9052, 0.1508, 0.8236], ["O", 0.6111, 0.8945, 0.8259], ["O", 0.771, 0.9956, 0.7635], ["O", 0.3561, 0.4485, 0.8983], ["O", 0.6119, 0.0532, 0.7103], ["Lu", 0.7848, 0.814, 0.7441], ["O", 0.9873, 0.9301, 0.8219], ["Lu", 0.0849, 0.9454, 0.9258], ["Lu", 0.5481, 0.8859, 0.8731], ["Lu", 0.8738, 0.5421, 0.6841], ["N", 0.5587, 0.6564, 0.9664], ["Lu", 0.7383, 0.2179, 0.6842], ["O", 0.2277, 0.8818, 0.9082], ["O", 0.78, 0.3573, 0.9059], ["Lu", 0.17, 0.782, 0.7327], ["O", 0.6058, 0.1081, 0.7741], ["O", 0.8412, 0.7001, 0.7149], ["O", 0.9291, 0.2604, 0.711], ["O", 0.3627, 0.727, 0.9053], ["N", 0.8789, 0.4859, 0.7892], ["Lu", 0.9404, 0.4209, 0.7439], ["Hf", 0.9722, 0.8721, 0.6839], ["O", 0.894, 0.978, 0.7074], ["Lu", 0.4089, 0.3841, 0.9399], ["Hf", 0.0035, 0.1616, 0.6783], ["Lu", 0.3501, 0.3307, 0.6912], ["O", 0.2894, 0.6544, 0.9617], ["O", 0.1345, 0.811, 0.778], ["Lu", 0.6472, 0.6492, 0.6839], ["O", 0.0136, 0.2025, 0.906], ["N", 0.0707, 0.5809, 0.7141], ["Hf", 0.4934, 0.6745, 0.811], ["O", 0.1852, 0.8744, 0.9606], ["O", 0.9004, 0.7353, 0.9055], ["Lu", 0.9886, 0.145, 0.7435], ["N", 0.9067, 0.9283, 0.9541], ["O", 0.841, 0.1546, 0.655], ["N", 0.6541, 0.8246, 0.9143], ["N", 0.8468, 0.6952, 0.6588], ["Lu", 0.406, 0.0529, 0.9354], ["O", 0.3737, 0.8625, 0.7203], ["O", 0.5106, 0.9513, 0.9586], ["Lu", 0.0799, 0.6445, 0.8095], ["Lu", 0.2224, 0.2229, 0.8844], ["Lu", 0.5829, 0.337, 0.7426], ["Hf", 0.4743, 0.9795, 0.8093], ["Lu", 0.9188, 0.5267, 0.8766], ["O", 0.0053, 0.498, 0.6564], ["Lu", 0.2849, 0.973, 0.8651], ["O", 0.3206, 0.6868, 0.6595], ["O", 0.4883, 0.0572, 0.8935], ["O", 0.8715, 0.3511, 0.8495], ["Lu", 0.1597, 0.3676, 0.8066], ["Lu", 0.3705, 0.0431, 0.6888], ["O", 0.7038, 0.3625, 0.6595], ["Hf", 0.748, 0.7256, 0.9364], ["O", 0.1592, 0.3479, 0.6591], ["O", 0.7395, 0.7324, 0.8467], ["N", 0.0903, 0.5122, 0.8994], ["O", 0.4037, 0.2272, 0.8623], ["Hf", 0.2575, 0.546, 0.8733], ["O", 0.7622, 0.3791, 0.7187], ["O", 0.1474, 0.2053, 0.7113], ["Lu", 0.0459, 0.3655, 0.9374], ["O", 0.4627, 0.6667, 0.8576], ["O", 0.5353, 0.4818, 0.7222], ["Lu", 0.4389, 0.5843, 0.7429]]}, "structure_after_r2scan": {"lattice_angstrom": [[9.567, 5.524, 0.0], [-9.567, 5.524, 0.0], [0.0, 0.0, 45.466]], "sites_fractional": [["Ga", 0.9982, 0.4989, 0.6156], ["Ga", 0.1666, 0.8352, 0.6092], ["Ga", 0.005, 0.0055, 0.6154], ["Ga", 0.168, 0.3371, 0.6171], ["Ga", 0.3357, 0.6722, 0.6174], ["Ga", 0.3351, 0.1715, 0.6199], ["Ga", 0.5012, 0.4999, 0.6185], ["Ga", 0.6682, 0.8319, 0.6172], ["Ga", 0.5047, 0.0058, 0.6173], ["Ga", 0.6723, 0.3401, 0.6191], ["Ga", 0.8359, 0.6719, 0.6181], ["Ga", 0.8349, 0.1652, 0.6148], ["N", 0.168, 0.6679, 0.6024], ["N", 0.3354, 0.0039, 0.6037], ["N", 0.1744, 0.1754, 0.6025], ["N", 0.3352, 0.5049, 0.604], ["N", 0.5015, 0.8371, 0.6034], ["N", 0.5031, 0.3341, 0.604], ["N", 0.6663, 0.6654, 0.6028], ["N", 0.8329, 0.9974, 0.602], ["N", 0.6694, 0.1715, 0.6031], ["N", 0.8358, 0.5051, 0.6026], ["N", 0.0015, 0.8364, 0.6012], ["N", 0.0018, 0.3345, 0.6021], ["Ga", 0.1669, 0.6651, 0.5591], ["Ga", 0.3358, 0.0032, 0.5598], ["Ga", 0.1687, 0.1686, 0.5602], ["Ga", 0.3341, 0.5003, 0.5607], ["Ga", 0.5006, 0.8339, 0.5604], ["Ga", 0.5009, 0.3338, 0.5611], ["Ga", 0.6663, 0.6661, 0.5605], ["Ga", 0.8326, 0.999, 0.5597], ["Ga", 0.6672, 0.1683, 0.5603], ["Ga", 0.8327, 0.5005, 0.5603], ["Ga", 0.9978, 0.833, 0.5588], ["Ga", 0.0006, 0.3332, 0.5597], ["N", 0.0, 0.5, 0.5459], ["N", 0.1667, 0.8333, 0.5459], ["N", 0.0, 0.0, 0.5459], ["N", 0.1667, 0.3333, 0.5459], ["N", 0.3333, 0.6667, 0.5459], ["N", 0.3333, 0.1667, 0.5459], ["N", 0.5, 0.5, 0.5459], ["N", 0.6667, 0.8333, 0.5459], ["N", 0.5, 0.0, 0.5459], ["N", 0.6667, 0.3333, 0.5459], ["N", 0.8333, 0.6667, 0.5459], ["N", 0.8333, 0.1667, 0.5459], ["Ga", 0.0, 0.5, 0.5029], ["Ga", 0.1667, 0.8333, 0.5029], ["Ga", 0.0, 0.0, 0.5029], ["Ga", 0.1667, 0.3333, 0.5029], ["Ga", 0.3333, 0.6667, 0.5029], ["Ga", 0.3333, 0.1667, 0.5029], ["Ga", 0.5, 0.5, 0.5029], ["Ga", 0.6667, 0.8333, 0.5029], ["Ga", 0.5, 0.0, 0.5029], ["Ga", 0.6667, 0.3333, 0.5029], ["Ga", 0.8333, 0.6667, 0.5029], ["Ga", 0.8333, 0.1667, 0.5029], ["N", 0.1667, 0.6667, 0.4888], ["N", 0.3333, 1.0, 0.4888], ["N", 0.1667, 0.1667, 0.4888], ["N", 0.3333, 0.5, 0.4888], ["N", 0.5, 0.8333, 0.4888], ["N", 0.5, 0.3333, 0.4888], ["N", 0.6667, 0.6667, 0.4888], ["N", 0.8333, 1.0, 0.4888], ["N", 0.6667, 0.1667, 0.4888], ["N", 0.8333, 0.5, 0.4888], ["N", 0.0, 0.8333, 0.4888], ["N", 1.0, 0.3333, 0.4888], ["Ga", 0.1667, 0.6667, 0.4457], ["Ga", 0.3333, 1.0, 0.4457], ["Ga", 0.1667, 0.1667, 0.4457], ["Ga", 0.3333, 0.5, 0.4457], ["Ga", 0.5, 0.8333, 0.4457], ["Ga", 0.5, 0.3333, 0.4457], ["Ga", 0.6667, 0.6667, 0.4457], ["Ga", 0.8333, 1.0, 0.4457], ["Ga", 0.6667, 0.1667, 0.4457], ["Ga", 0.8333, 0.5, 0.4457], ["Ga", 0.0, 0.8333, 0.4457], ["Ga", 1.0, 0.3333, 0.4457], ["N", 0.0, 0.5, 0.4317], ["N", 0.1667, 0.8333, 0.4317], ["N", 0.0, 0.0, 0.4317], ["N", 0.1667, 0.3333, 0.4317], ["N", 0.3333, 0.6667, 0.4317], ["N", 0.3333, 0.1667, 0.4317], ["N", 0.5, 0.5, 0.4317], ["N", 0.6667, 0.8333, 0.4317], ["N", 0.5, 0.0, 0.4317], ["N", 0.6667, 0.3333, 0.4317], ["N", 0.8333, 0.6667, 0.4317], ["N", 0.8333, 0.1667, 0.4317], ["Ga", 0.0, 0.5, 0.3886], ["Ga", 0.1667, 0.8333, 0.3886], ["Ga", 0.0, 0.0, 0.3886], ["Ga", 0.1667, 0.3333, 0.3886], ["Ga", 0.3333, 0.6667, 0.3886], ["Ga", 0.3333, 0.1667, 0.3886], ["Ga", 0.5, 0.5, 0.3886], ["Ga", 0.6667, 0.8333, 0.3886], ["Ga", 0.5, 0.0, 0.3886], ["Ga", 0.6667, 0.3333, 0.3886], ["Ga", 0.8333, 0.6667, 0.3886], ["Ga", 0.8333, 0.1667, 0.3886], ["N", 0.1667, 0.6667, 0.3745], ["N", 0.3333, 1.0, 0.3745], ["N", 0.1667, 0.1667, 0.3745], ["N", 0.3333, 0.5, 0.3745], ["N", 0.5, 0.8333, 0.3745], ["N", 0.5, 0.3333, 0.3745], ["N", 0.6667, 0.6667, 0.3745], ["N", 0.8333, 1.0, 0.3745], ["N", 0.6667, 0.1667, 0.3745], ["N", 0.8333, 0.5, 0.3745], ["N", 0.0, 0.8333, 0.3745], ["N", 1.0, 0.3333, 0.3745], ["H", 0.3333, 1.0, 0.3521], ["H", 0.1667, 0.1667, 0.3521], ["H", 0.3333, 0.5, 0.3521], ["H", 0.5, 0.8333, 0.3521], ["H", 0.6667, 0.6667, 0.3521], ["H", 0.6667, 0.1667, 0.3521], ["H", 0.8333, 0.5, 0.3521], ["H", 0.0, 0.8333, 0.3521], ["H", 1.0, 0.3333, 0.3521], ["Ga", 0.9943, 0.4977, 0.9994], ["Ga", 0.1677, 0.8395, 0.0001], ["Ga", 0.9804, 0.9816, 0.9935], ["Ga", 0.1737, 0.3307, 0.9997], ["Ga", 0.3196, 0.6583, 0.002], ["Ga", 0.3489, 0.1748, 0.9999], ["Ga", 0.5083, 0.5239, 0.0018], ["Ga", 0.6589, 0.8144, 0.0009], ["Ga", 0.5045, 0.9902, 0.9997], ["Ga", 0.6395, 0.3168, 0.0018], ["Ga", 0.8341, 0.6578, 0.0034], ["Ga", 0.8339, 0.1677, 0.9987], ["N", 0.1576, 0.6672, 0.0146], ["N", 0.3425, 0.0037, 0.0134], ["N", 0.1638, 0.1543, 0.0101], ["N", 0.3311, 0.4996, 0.0155], ["N", 0.4951, 0.8228, 0.0146], ["N", 0.4935, 0.3466, 0.0168], ["N", 0.6775, 0.6686, 0.0184], ["N", 0.8248, 0.9946, 0.0122], ["N", 0.6642, 0.1613, 0.0137], ["N", 0.822, 0.4822, 0.0145], ["N", 0.9984, 0.8319, 0.0138], ["N", 0.0044, 0.3329, 0.013], ["Ga", 0.1649, 0.6668, 0.0572], ["Ga", 0.3348, 0.0006, 0.0568], ["Ga", 0.1656, 0.1638, 0.0552], ["Ga", 0.3331, 0.4995, 0.0577], ["Ga", 0.4998, 0.8322, 0.0574], ["Ga", 0.4991, 0.3355, 0.0585], ["Ga", 0.6678, 0.6669, 0.0595], ["Ga", 0.8328, 0.9992, 0.0559], ["Ga", 0.667, 0.1657, 0.0569], ["Ga", 0.832, 0.4973, 0.0572], ["Ga", 0.9999, 0.8344, 0.0566], ["Ga", 0.0009, 0.3337, 0.0563], ["N", 0.0, 0.5, 0.0712], ["N", 0.1667, 0.8333, 0.0712], ["N", 0.0, 0.0, 0.0712], ["N", 0.1667, 0.3333, 0.0712], ["N", 0.3333, 0.6667, 0.0712], ["N", 0.3333, 0.1667, 0.0712], ["N", 0.5, 0.5, 0.0712], ["N", 0.6667, 0.8333, 0.0712], ["N", 0.5, 0.0, 0.0712], ["N", 0.6667, 0.3333, 0.0712], ["N", 0.8333, 0.6667, 0.0712], ["N", 0.8333, 0.1667, 0.0712], ["Ga", 0.0, 0.5, 0.1142], ["Ga", 0.1667, 0.8333, 0.1142], ["Ga", 0.0, 0.0, 0.1142], ["Ga", 0.1667, 0.3333, 0.1142], ["Ga", 0.3333, 0.6667, 0.1142], ["Ga", 0.3333, 0.1667, 0.1142], ["Ga", 0.5, 0.5, 0.1142], ["Ga", 0.6667, 0.8333, 0.1142], ["Ga", 0.5, 0.0, 0.1142], ["Ga", 0.6667, 0.3333, 0.1142], ["Ga", 0.8333, 0.6667, 0.1142], ["Ga", 0.8333, 0.1667, 0.1142], ["N", 0.1667, 0.6667, 0.1283], ["N", 0.3333, 1.0, 0.1283], ["N", 0.1667, 0.1667, 0.1283], ["N", 0.3333, 0.5, 0.1283], ["N", 0.5, 0.8333, 0.1283], ["N", 0.5, 0.3333, 0.1283], ["N", 0.6667, 0.6667, 0.1283], ["N", 0.8333, 1.0, 0.1283], ["N", 0.6667, 0.1667, 0.1283], ["N", 0.8333, 0.5, 0.1283], ["N", 0.0, 0.8333, 0.1283], ["N", 1.0, 0.3333, 0.1283], ["Ga", 0.1667, 0.6667, 0.1714], ["Ga", 0.3333, 1.0, 0.1714], ["Ga", 0.1667, 0.1667, 0.1714], ["Ga", 0.3333, 0.5, 0.1714], ["Ga", 0.5, 0.8333, 0.1714], ["Ga", 0.5, 0.3333, 0.1714], ["Ga", 0.6667, 0.6667, 0.1714], ["Ga", 0.8333, 1.0, 0.1714], ["Ga", 0.6667, 0.1667, 0.1714], ["Ga", 0.8333, 0.5, 0.1714], ["Ga", 0.0, 0.8333, 0.1714], ["Ga", 1.0, 0.3333, 0.1714], ["N", 0.0, 0.5, 0.1854], ["N", 0.1667, 0.8333, 0.1854], ["N", 0.0, 0.0, 0.1854], ["N", 0.1667, 0.3333, 0.1854], ["N", 0.3333, 0.6667, 0.1854], ["N", 0.3333, 0.1667, 0.1854], ["N", 0.5, 0.5, 0.1854], ["N", 0.6667, 0.8333, 0.1854], ["N", 0.5, 0.0, 0.1854], ["N", 0.6667, 0.3333, 0.1854], ["N", 0.8333, 0.6667, 0.1854], ["N", 0.8333, 0.1667, 0.1854], ["Ga", 0.0, 0.5, 0.2285], ["Ga", 0.1667, 0.8333, 0.2285], ["Ga", 0.0, 0.0, 0.2285], ["Ga", 0.1667, 0.3333, 0.2285], ["Ga", 0.3333, 0.6667, 0.2285], ["Ga", 0.3333, 0.1667, 0.2285], ["Ga", 0.5, 0.5, 0.2285], ["Ga", 0.6667, 0.8333, 0.2285], ["Ga", 0.5, 0.0, 0.2285], ["Ga", 0.6667, 0.3333, 0.2285], ["Ga", 0.8333, 0.6667, 0.2285], ["Ga", 0.8333, 0.1667, 0.2285], ["N", 0.1667, 0.6667, 0.2426], ["N", 0.3333, 1.0, 0.2426], ["N", 0.1667, 0.1667, 0.2426], ["N", 0.3333, 0.5, 0.2426], ["N", 0.5, 0.8333, 0.2426], ["N", 0.5, 0.3333, 0.2426], ["N", 0.6667, 0.6667, 0.2426], ["N", 0.8333, 1.0, 0.2426], ["N", 0.6667, 0.1667, 0.2426], ["N", 0.8333, 0.5, 0.2426], ["N", 0.0, 0.8333, 0.2426], ["N", 1.0, 0.3333, 0.2426], ["H", 0.3333, 1.0, 0.265], ["H", 0.1667, 0.1667, 0.265], ["H", 0.3333, 0.5, 0.265], ["H", 0.5, 0.8333, 0.265], ["H", 0.6667, 0.6667, 0.265], ["H", 0.6667, 0.1667, 0.265], ["H", 0.8333, 0.5, 0.265], ["H", 0.0, 0.8333, 0.265], ["H", 1.0, 0.3333, 0.265], ["Lu", 0.6295, 0.2413, 0.8719], ["O", 0.4789, 0.4713, 0.8285], ["O", 0.2127, 0.3547, 0.9597], ["O", 0.643, 0.8063, 0.6571], ["Hf", 0.9349, 0.8157, 0.8607], ["Lu", 0.7909, 0.2534, 0.8034], ["N", 0.5248, 0.2603, 0.9638], ["O", 0.2813, 0.1591, 0.9266], ["Lu", 0.7213, 0.5453, 0.8112], ["N", 0.0319, 0.0218, 0.655], ["O", 0.6203, 0.5054, 0.9195], ["N", 0.6624, 0.6968, 0.7861], ["O", 0.4486, 0.8078, 0.78], ["Lu", 0.5059, 0.8417, 0.6833], ["Hf", 0.931, 0.2222, 0.8647], ["O", 0.2224, 0.2046, 0.7982], ["O", 0.1606, 0.8909, 0.6963], ["O", 0.3492, 0.1732, 0.66], ["O", 0.4192, 0.199, 0.7196], ["Lu", 0.8156, 0.0396, 0.9259], ["O", 0.3705, 0.8561, 0.8462], ["O", 0.3397, 0.5208, 0.7843], ["N", 0.0026, 0.6942, 0.845], ["N", 0.0938, 0.996, 0.878], ["Lu", 0.7954, 0.9249, 0.8087], ["N", 0.329, 0.0405, 0.8128], ["N", 0.6002, 0.7804, 0.7214], ["Hf", 0.1756, 0.5243, 0.6825], ["O", 0.5136, 0.0157, 0.6578], ["Hf", 0.4062, 0.2541, 0.8173], ["Lu", 0.1669, 0.6878, 0.9305], ["O", 0.9813, 0.5013, 0.9585], ["O", 0.3137, 0.5073, 0.7075], ["O", 0.0167, 0.9661, 0.7596], ["O", 0.6934, 0.4561, 0.8565], ["O", 0.0042, 0.3016, 0.7741], ["Lu", 0.5692, 0.5483, 0.8728], ["O", 0.6094, 0.1422, 0.8318], ["O", 0.1506, 0.3263, 0.8555], ["O", 0.8112, 0.622, 0.9642], ["O", 0.4947, 0.4897, 0.6588], ["O", 0.1902, 0.5503, 0.8309], ["Lu", 0.7376, 0.4209, 0.944], ["Hf", 0.5805, 0.9368, 0.7471], ["Hf", 0.4823, 0.7618, 0.9413], ["O", 0.852, 0.1926, 0.9583], ["O", 0.5664, 0.3473, 0.79], ["Hf", 0.1347, 0.976, 0.7934], ["O", 0.7501, 0.0781, 0.8821], ["O", 0.9014, 0.1448, 0.8244], ["O", 0.6047, 0.8844, 0.8266], ["O", 0.7797, 0.9902, 0.7639], ["O", 0.3523, 0.4417, 0.8985], ["O", 0.5991, 0.0488, 0.711], ["Lu", 0.7933, 0.8085, 0.745], ["O", 0.9808, 0.9224, 0.8207], ["Lu", 0.0815, 0.9386, 0.9248], ["Lu", 0.5449, 0.8793, 0.8735], ["Lu", 0.8764, 0.5383, 0.6841], ["N", 0.5565, 0.6503, 0.9661], ["Lu", 0.7362, 0.2099, 0.6848], ["O", 0.2239, 0.8744, 0.9076], ["O", 0.7779, 0.3498, 0.9065], ["Lu", 0.1663, 0.7746, 0.7327], ["O", 0.61, 0.1006, 0.7747], ["O", 0.8515, 0.6983, 0.7148], ["O", 0.9228, 0.2458, 0.7119], ["O", 0.3612, 0.7207, 0.9057], ["N", 0.8716, 0.4748, 0.7871], ["Lu", 0.9381, 0.4111, 0.7438], ["Hf", 0.978, 0.87, 0.6843], ["O", 0.9011, 0.9763, 0.7073], ["Lu", 0.4061, 0.379, 0.9395], ["Hf", 0.0052, 0.1585, 0.6791], ["Lu", 0.358, 0.3311, 0.6919], ["O", 0.2894, 0.6517, 0.9619], ["O", 0.1375, 0.8016, 0.7786], ["Lu", 0.6517, 0.6506, 0.6841], ["O", 0.0108, 0.1965, 0.906], ["N", 0.0708, 0.5721, 0.714], ["Hf", 0.4925, 0.6627, 0.8115], ["O", 0.1887, 0.8739, 0.9603], ["O", 0.8961, 0.7279, 0.9046], ["Lu", 0.9965, 0.1404, 0.7447], ["N", 0.9042, 0.9238, 0.9537], ["O", 0.8475, 0.1576, 0.6549], ["N", 0.6523, 0.8195, 0.9141], ["N", 0.8499, 0.6937, 0.6587], ["Lu", 0.4015, 0.0462, 0.9358], ["O", 0.3704, 0.8475, 0.7208], ["O", 0.513, 0.9496, 0.9586], ["Lu", 0.0717, 0.6301, 0.8085], ["Lu", 0.2171, 0.2155, 0.8844], ["Lu", 0.589, 0.3386, 0.7434], ["Hf", 0.4713, 0.9688, 0.8093], ["Lu", 0.913, 0.5227, 0.8769], ["O", 0.0137, 0.5046, 0.6558], ["Lu", 0.29, 0.975, 0.8653], ["O", 0.3194, 0.6858, 0.6586], ["O", 0.4853, 0.0513, 0.8941], ["O", 0.8677, 0.3475, 0.8492], ["Lu", 0.1625, 0.3617, 0.8066], ["Lu", 0.3785, 0.0412, 0.6905], ["O", 0.7102, 0.3583, 0.6588], ["Hf", 0.747, 0.7211, 0.9359], ["O", 0.1594, 0.3459, 0.6589], ["O", 0.7324, 0.7279, 0.847], ["N", 0.0871, 0.5072, 0.8987], ["O", 0.4009, 0.2201, 0.8625], ["Hf", 0.2543, 0.5398, 0.8729], ["O", 0.7619, 0.3731, 0.7178], ["O", 0.1538, 0.2132, 0.7113], ["Lu", 0.0449, 0.3618, 0.9371], ["O", 0.4588, 0.6593, 0.8581], ["O", 0.5426, 0.4828, 0.7221], ["Lu", 0.4479, 0.5881, 0.7432]]}, "definitions": "The barrier for holes is the channel's valence edge less the insulator's, and that for electrons is the insulator's conduction edge less the channel's. By our own rule, the glass's valence edge passes over one filled level for every 20 anions, which in oxides usually puts it 0.2 to 0.7 eV under the highest, and with nitrogen can put it further. Its conduction edge passes over up to as many empty levels that are spread over fewer than ten atoms.", "run_times": ["r²SCAN and HSE06 on the channel's crystal (4 atoms): 11 s on 16 vCPUs (Intel Xeon).", "melt, quench and vibrations of the glass with PET-MAD, 6 runs (100 atoms): 1,238 to 2,257 s each on 4 vCPUs (AMD EPYC, Intel Xeon).", "r²SCAN relaxation of the glass in the DFT code, 6 runs (100 atoms): 292 to 908 s each on 16 vCPUs (Intel Xeon).", "levels of the glass in the DFT code, once with HSE06 and twice with dielectric-dependent PBE0, 6 runs (100 atoms): 770 to 1,617 s each on 16 vCPUs (Intel Xeon).", "melt and quench of the insulator on the channel with PET-MAD, 10 runs (284 atoms): 658 to 1,977 s each on 16 vCPUs (AMD EPYC, Intel Xeon).", "r²SCAN relaxation of the stack in the DFT code, 10 runs (374 atoms): 599 to 1,873 s each on 16 vCPUs (Intel Xeon)."]}